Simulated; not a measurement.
{"formula": "DyPtGa", "space_group": "Pnma", "property": "optical response and colour of a metal", "method": {"name": "r²SCAN", "program": "our DFT code", "known_error": "In our tests on 21 metals, its reflectance near 633 nm missed the measured one by 4 percentage points in the median, but by 19 to 28 in copper, TiN and AuAl₂, and in an earlier test by 38 in VN."}, "notes": ["The spectrum is that of independent particles, without local fields or spin–orbit coupling. The free electrons' damping isn't calculated, but taken as 0.1 eV. The transitions between bands are smeared by 0.1 eV, and their lifetimes, which would smooth peaks and dips, are left out.", "A reflectance is a flat surface's at normal incidence, and the colour is that of its mirror reflection in daylight. They and ε are means over polarisations. The film is free-standing and has that mean ε, and the sunlight is AM1.5G. The sphere is far smaller than the wavelength, and a value for a range is a mean over photon energy.", "The 4f electrons of Dy are held in the core, so every transition from or to them is missing.", "The lowest plasmon is taken as the first energy at which ε₁ rises through zero with an ε₂ under 2, or under 5 if that zero is sharp. The strongest peak of energy loss can lie far higher. Over 8 eV ε₁ often grazes zero, so the plasmon can be many eV wide, and another zero could have counted. Its energy hasn't been tested against measurement.", "The remaining notes are on the crystal's structure and ground state.", "Dy is calculated as trivalent, with its 4f electrons held in the core, so their moment and levels are left out. Its PAW file is pslibrary's, regenerated with an added f projector that was set by agreement with VASP.", "The ground state's values with spin–orbit coupling are our DFT code's without it, plus the changes that VASP finds in r²SCAN, since our DFT code can't add it with our PAW files that hold 4f electrons in the core."], "caution": "The crystal's structure or ground state is in some doubt; see the notes after the results.", "structure": {"cell": {"a": 6.883, "b": 4.413, "c": 7.612}, "sites": [["Dy", "4c", 0.014, 0.25, 0.2002], ["Pt", "4c", 0.2783, 0.25, 0.9043], ["Ga", "4c", 0.1749, 0.25, 0.577]], "relaxed_in": "r²SCAN", "starting_structure": "a calculated one from the Materials Project"}, "values": {"unscreened_plasma_energy_of_free_electrons_eV": 4.18, "least_unscreened_plasma_energy_over_polarisations_eV": 3.42, "polarisation_of_plasmon_and_onset": "along a", "lowest_plasmon_eV": 14.54, "interband_onset_eV": null, "reflectance_percent": {"450 nm": 40, "550 nm": 47, "633 nm": 53, "650 nm": 53}, "permittivity_at_633_nm": {"ε1": -2.4, "ε2": 13}, "interband_ε2": {"0.5 eV": 68, "0.75 eV": 59, "1 eV": 41, "1.25 eV": 25, "1.5 eV": 16, "2 eV": 13, "3 eV": 11, "5 eV": 7.7}, "plasmonic_quality_−ε1/ε2_at_633_nm": 0.18, "colour_CIELAB": {"L*": 75, "a*": 3, "b*": 8, "C*": 8}, "sunlight_absorbed_by_an_opaque_piece_percent": 41, "daylight_through_a_10_nm_film_percent": 36, "width_of_hyperbolic_range_eV": 0.0, "absorption_of_a_small_sphere_in_water_um2_per_um3": {"400 to 700 nm": 21, "700 to 1350 nm": 6.3}, "mean_interband_ε2_from_800_to_2500_nm": 40}, "ground_state": {"method": "r²SCAN", "program": "our DFT code", "energy_above_hull_meV_per_atom": 0, "magnetic_order_without_4f_moments": "none"}, "notes_on_the_results": {"notes": ["The free electrons' plasma energy is 4.18 eV (4.6 along a, 4.4 along b and 3.4 along c). The plasmon is given for light polarised along a, where the crystal conducts best. That polarisation's ε₁ first rises through zero at 2.51 eV, but with an ε₂ of 10 that is too damped to count as a plasmon. The lowest zero that is sharp, or has little loss, is the plasmon at 14.54 eV.", "For light polarised along a, the ε₂ of the transitions between bands is already over 1 at 0.3 eV, the lowest energy that is looked at, so no onset is given. A clear window, in which it stays under 1 just above the plasmon, is looked for only where the plasmon lies under 5 eV.", "At 633 nm, by axis, ε is −4.7 + 12i along a, −6.5 + 12i along b and 4.1 + 15i along c. Depending on the polarisation, it reflects 55% along a, 59% along b and 45% along c, a contrast of 14 points.", "The absorption of a small sphere of it in water has no strong, clear peak between 0.5 and 5 eV, but rises to 60 μm² per μm³ by 5 eV. The sphere's plasmon needs ε₁ near −3.5 and a small ε₂.", "From 2.81 eV to 5.53 eV, ε₁ is negative for one polarisation and positive for another, and that is the widest of several such stretches. But to count as hyperbolic it has to be larger in size than ε₂ in both, and no such range is 0.05 eV wide. Within that stretch it comes nearest at 3.04 eV, where ε is 1.3 + 9.2i along a, 4.4 + 8.6i along b and −3.1 + 14i along c.", "The remaining notes are on the crystal's structure and ground state.", "Learned potentials relaxed some other structures of this formula and put them higher, and DFT didn't calculate them, so one may still be lower."]}, "run_times": {"this_property": ["Our DFT code, r²SCAN single point with independent-particle optics (12 atoms, 240 k-points, 107 empty bands): 69 min on 4 vCPUs (AMD EPYC)."]}}